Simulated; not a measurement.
{"material": "amorphous SiO₂/largely crystalline HfO₂ with an oxide layer of 75% Li and 25% W", "family": "dipole layers between amorphous silica and largely crystalline hafnia", "design": {"dopant": "Li", "codopant": "W", "share": 25}, "added_cations_1e14_per_cm2": {"Li": 5.44, "W": 1.81}, "method": "Learned potentials made this structure. NEP89 quenched the two films, and PET-MAD relaxed them, and then, with every mass set to 25 u, melted the middle of the stack at 5000 K, held it at 3200 K for 4.5 ps, cooled it to 1400 K in 9 ps and then to 100 K, and relaxed it. r²SCAN at 500 eV (PAW, Γ point, dipole correction) then relaxed it for up to 12 steps, towards 0.12 eV/Å. Atoms tagged 0 stayed where the potentials put them, and those tagged 2 moved as one body. The undoped stacks' and crystalline oxides' values were calculated beforehand in the DFT code, with the same PAW files. A threshold shift is the vacuum step of a blank, which is the same stack with a layer of HfO₂, less this stack's.", "check_against_measurements": "This method missed its check: for six elements, differences between mean shifts were 0.32 V off, where 0.25 was allowed and predicting no change gives 0.44. That supports a large change's direction, and not its size. The other quantities are unchecked. No measured shift was compared for Li. No measured shift was compared for W.", "limits": "There is no silicon channel, gate metal or fixed charge, and the layer was put at the interface by hand. The potentials have no explicit long-range electrostatics. PET-MAD's energies favour large dipoles more than r²SCAN's do, so it probably exaggerates differences between layers. The slab's free faces can set its gap. The melt's height is fixed by an assumed volume for each oxide, which the added thickness mostly repeats.", "note": "This is one small glass. Its step scatters from glass to glass by 0.6 to 1.2 V, depending on the layer, so only the mean of many is a prediction. A state's shares are as the DFT code divides it among the atoms, and another division would give other shares.", "zero_of_the_shifts": "The blank only adds HfO₂ to HfO₂, which should shift nothing, yet its vacuum step lies 0.26 ± 0.05 V from that of the stack with no layer, for an unknown cause. So the zero of these shifts is unsure by about that much, and those from the blank were mostly more negative than the measured ones.", "threshold_shift_of_all_cells_V": {"mean": -0.741, "standard_error": 0.079, "cells": 127, "mean_from_the_stack_with_no_layer": -0.474}, "r2SCAN": {"vacuum_step_hafnia_less_silica_eV": -0.545, "slab_gap_eV": 2.684, "highest_filled_state_shares": {"O": 0.93, "Si": 0.01, "Hf": 0.05, "W": 0.0, "Li": 0.01}, "lowest_empty_state_shares": {"O": 0.39, "Si": 0.01, "Hf": 0.02, "W": 0.57, "Li": 0.01}, "threshold_shift_V": -1.458, "largest_force_left_eV_per_angstrom": 0.112, "dopants": {"Li": {"effective_coordination_number": 3.33, "oxygen_bond_angstrom": 1.955, "share_of_its_oxygens_on_Si": 0.69, "share_of_its_oxygens_on_Hf": 0.31}, "W": {"effective_coordination_number": 4.34, "oxygen_bond_angstrom": 1.844, "share_of_its_oxygens_on_Si": 0.5, "share_of_its_oxygens_on_Hf": 0.5}}, "Si_O_Si_bridges": 41, "oxygens_on_one_Si": 14, "O_O_bonds": 0}, "structure_from_the_learned_potentials": {"cell_angstrom": [10.5, 10.5, 29.0], "elements": "O O Si O Si Si Si O O O O Si O O O O O O O Si O Si O Si O Si Si O O Si O Si O O O O O Si O O Si O Si Si O O Si O O O O Si Si O O O Si O Si O O O O O O O O Si O Si Si O Hf O O Hf O Hf O O Hf O Hf O O O O O Hf Hf O O Hf O O O O Hf O O Hf O O O O O O O Hf Hf O O O O Hf O Hf O Hf Hf O O Hf Hf Hf O O Hf O O Hf O Hf O O O O Hf O Hf O O O O O W O O O O Li O W Li Li O Li Li Li O O", "tags": "01110001101101101001010101101101101111000100010111111011000110001001110122111111122221211221121121211211112212212122222112221121222221112211212111111111111111111", "positions_angstrom": [[1.367, 3.552, 9.289], [3.282, 5.933, 11.646], [6.703, 5.168, 9.878], [2.077, 3.486, 17.691], [2.68, 0.043, 7.494], [1.785, 3.06, 7.793], [7.221, 2.867, 6.178], [4.8, 9.761, 13.832], [7.394, 0.86, 11.294], [1.906, 1.447, 7.726], [5.647, 1.605, 13.142], [5.764, 8.452, 13.785], [5.672, 4.278, 8.881], [8.19, 1.541, 19.543], [4.862, 7.235, 13.168], [3.459, 10.0, 8.84], [0.218, 1.3, 13.456], [0.466, 3.497, 6.868], [2.461, 7.602, 8.82], [1.534, 0.928, 12.583], [6.526, 1.433, 5.777], [7.062, 8.15, 16.633], [8.234, 2.994, 7.53], [7.234, 1.465, 12.752], [9.153, 5.465, 6.8], [4.568, 6.898, 11.624], [9.579, 0.732, 14.494], [6.089, 9.77, 7.011], [8.086, 0.536, 13.814], [4.451, 0.835, 13.925], [8.081, 5.749, 9.118], [0.405, 8.905, 11.208], [1.536, 1.992, 11.347], [5.876, 3.805, 6.391], [9.692, 7.103, 14.716], [9.371, 9.13, 11.52], [5.76, 6.244, 10.705], [0.806, 3.313, 10.784], [10.291, 7.312, 8.113], [7.688, 7.738, 7.588], [4.943, 3.433, 7.702], [6.349, 3.166, 15.568], [8.811, 6.591, 7.921], [9.366, 3.856, 6.648], [3.839, 0.305, 6.346], [4.011, 8.295, 10.949], [5.399, 0.698, 6.743], [6.074, 1.274, 17.532], [1.464, 5.969, 13.641], [7.391, 4.342, 11.072], [6.106, 8.178, 15.351], [1.72, 6.061, 12.02], [8.659, 3.939, 12.029], [5.242, 8.067, 8.801], [9.347, 5.08, 12.985], [1.143, 4.685, 11.503], [3.756, 8.474, 9.372], [8.5, 3.417, 5.258], [6.584, 8.789, 8.178], [2.971, 1.093, 13.318], [0.981, 7.386, 11.465], [1.533, 9.385, 7.198], [3.312, 3.668, 7.491], [7.314, 9.8, 9.227], [4.446, 1.383, 15.47], [0.505, 9.265, 9.59], [5.182, 1.82, 7.933], [10.008, 8.443, 15.641], [7.979, 2.881, 13.027], [5.314, 2.279, 16.51], [1.046, 8.33, 8.376], [1.409, 9.921, 11.997], [8.394, 9.539, 22.207], [4.896, 0.475, 23.734], [8.201, 6.726, 19.662], [1.418, 10.062, 17.855], [1.537, 9.206, 20.016], [4.905, 5.261, 18.187], [8.359, 9.205, 20.178], [4.923, 9.274, 20.097], [9.865, 2.528, 19.695], [10.142, 5.407, 21.926], [1.39, 4.288, 22.211], [3.144, 0.151, 21.923], [3.142, 5.398, 21.916], [10.145, 9.363, 18.304], [10.144, 0.156, 21.915], [4.732, 4.094, 19.94], [1.234, 5.223, 18.419], [6.644, 6.874, 23.308], [1.392, 0.473, 23.736], [7.125, 6.565, 17.138], [4.757, 10.451, 18.5], [1.39, 2.915, 23.685], [2.988, 0.881, 18.598], [1.436, 3.857, 20.062], [4.889, 2.917, 23.689], [8.522, 5.27, 18.3], [3.142, 2.873, 21.729], [1.396, 6.677, 19.894], [6.607, 2.654, 19.538], [8.391, 5.727, 23.742], [8.563, 8.636, 16.398], [0.462, 1.389, 18.527], [3.055, 6.136, 18.065], [9.464, 1.528, 15.854], [10.143, 8.13, 21.728], [6.643, 8.128, 21.725], [6.758, 8.077, 19.712], [10.144, 6.877, 23.314], [4.893, 5.725, 23.731], [5.106, 6.79, 19.477], [10.144, 2.88, 21.728], [6.764, 4.196, 18.062], [3.144, 6.872, 23.304], [3.143, 8.124, 21.72], [10.145, 1.623, 23.309], [6.645, 0.156, 21.918], [6.644, 1.621, 23.313], [3.187, 2.723, 19.363], [8.382, 4.075, 20.072], [8.394, 0.473, 23.735], [1.393, 9.538, 22.207], [3.144, 1.622, 23.313], [10.099, 8.0, 19.617], [0.952, 8.476, 16.345], [8.393, 8.169, 23.681], [3.1, 7.742, 19.632], [4.892, 8.166, 23.678], [8.395, 2.915, 23.683], [4.893, 4.284, 22.21], [6.644, 5.403, 21.919], [8.394, 4.29, 22.213], [4.46, 3.208, 17.548], [9.701, 3.196, 10.988], [0.989, 5.698, 16.212], [1.396, 8.167, 23.68], [4.895, 9.538, 22.207], [4.992, 1.502, 19.855], [0.637, 2.352, 16.667], [1.395, 5.726, 23.737], [10.136, 6.482, 18.152], [6.638, 2.876, 21.732], [3.269, 8.925, 17.956], [6.889, 5.558, 14.045], [0.087, 5.35, 14.73], [9.984, 9.645, 14.544], [0.378, 3.601, 14.908], [1.596, 0.755, 16.246], [8.666, 4.93, 16.016], [8.837, 10.483, 10.173], [5.131, 5.495, 16.158], [6.816, 4.955, 15.642], [7.356, 9.268, 11.189], [8.203, 6.744, 13.21], [10.01, 3.825, 18.086], [2.474, 7.392, 16.492], [8.653, 9.31, 13.18], [6.485, 0.928, 9.72], [6.351, 8.969, 17.857], [7.083, 8.46, 12.897]]}, "structure_after_r2SCAN": {"cell_angstrom": [10.5, 10.5, 29.0], "elements": "O O Si O Si Si Si O O O O Si O O O O O O O Si O Si O Si O Si Si O O Si O Si O O O O O Si O O Si O Si Si O O Si O O O O Si Si O O O Si O Si O O O O O O O O Si O Si Si O Hf O O Hf O Hf O O Hf O Hf O O O O O Hf Hf O O Hf O O O O Hf O O Hf O O O O O O O Hf Hf O O O O Hf O Hf O Hf Hf O O Hf Hf Hf O O Hf O O Hf O Hf O O O O Hf O Hf O O O O O W O O O O Li O W Li Li O Li Li Li O O", "tags": "01110001101101101001010101101101101111000100010111111011000110001001110122111111122221211221121121211211112212212122222112221121222221112211212111111111111111111", "positions_angstrom": [[1.367, 3.552, 9.289], [3.168, 5.918, 11.625], [6.696, 5.161, 9.877], [2.045, 3.348, 17.703], [2.68, 0.043, 7.494], [1.785, 3.06, 7.793], [7.221, 2.867, 6.178], [4.763, 9.666, 13.713], [7.268, 0.829, 11.305], [1.906, 1.447, 7.726], [5.59, 1.558, 13.203], [5.733, 8.358, 13.734], [5.672, 4.278, 8.881], [8.127, 1.361, 19.555], [4.822, 7.14, 13.143], [3.459, 10.0, 8.84], [0.156, 1.307, 13.47], [0.466, 3.497, 6.868], [2.461, 7.602, 8.82], [1.528, 1.128, 12.627], [6.526, 1.433, 5.777], [7.028, 8.039, 16.575], [8.234, 2.994, 7.53], [7.161, 1.407, 12.779], [9.153, 5.465, 6.8], [4.494, 6.834, 11.603], [9.536, 0.664, 14.483], [6.089, 9.77, 7.011], [8.039, 0.468, 13.806], [4.421, 0.725, 13.955], [8.081, 5.749, 9.118], [0.416, 9.092, 11.225], [1.631, 2.428, 11.634], [5.876, 3.805, 6.391], [9.645, 7.017, 14.687], [9.377, 9.308, 11.528], [5.698, 6.191, 10.69], [0.772, 3.507, 10.793], [10.291, 7.312, 8.113], [7.688, 7.738, 7.588], [4.943, 3.433, 7.702], [6.302, 3.026, 15.565], [8.811, 6.591, 7.921], [9.366, 3.856, 6.648], [3.839, 0.305, 6.346], [3.995, 8.264, 10.945], [5.399, 0.698, 6.743], [6.099, 1.152, 17.59], [1.364, 5.807, 13.586], [7.384, 4.323, 11.057], [6.049, 8.108, 15.307], [1.612, 6.171, 12.011], [8.617, 3.87, 12.028], [5.242, 8.067, 8.801], [9.292, 4.981, 13.012], [0.832, 5.066, 11.166], [3.756, 8.474, 9.372], [8.5, 3.417, 5.258], [6.584, 8.789, 8.178], [2.938, 1.1, 13.43], [1.044, 7.644, 11.677], [1.533, 9.385, 7.198], [3.312, 3.668, 7.491], [7.314, 9.8, 9.227], [4.502, 1.102, 15.547], [0.505, 9.265, 9.59], [5.182, 1.82, 7.933], [9.952, 8.367, 15.586], [7.911, 2.82, 13.009], [5.328, 2.106, 16.524], [1.046, 8.33, 8.376], [1.414, 10.244, 11.799], [8.3, 9.314, 22.188], [4.802, 0.25, 23.716], [8.1, 6.53, 19.628], [1.352, 9.904, 17.837], [1.462, 9.022, 19.99], [4.762, 5.052, 18.159], [8.266, 9.003, 20.153], [4.824, 9.072, 20.067], [9.793, 2.361, 19.672], [10.047, 5.182, 21.907], [1.295, 4.063, 22.192], [3.05, -0.074, 21.904], [3.048, 5.174, 21.898], [10.076, 9.193, 18.288], [10.05, -0.069, 21.896], [4.628, 3.886, 19.919], [1.159, 5.069, 18.421], [6.549, 6.65, 23.289], [1.297, 0.248, 23.717], [7.175, 6.442, 17.002], [4.703, 10.282, 18.485], [1.295, 2.69, 23.666], [2.936, 0.704, 18.579], [1.33, 3.664, 20.056], [4.794, 2.692, 23.67], [8.455, 5.097, 18.273], [3.047, 2.648, 21.71], [1.33, 6.494, 19.892], [6.543, 2.461, 19.493], [8.296, 5.502, 23.723], [8.495, 8.608, 16.312], [0.417, 1.23, 18.524], [2.961, 5.995, 18.031], [9.41, 1.433, 15.861], [10.048, 7.905, 21.71], [6.548, 7.903, 21.706], [6.669, 7.875, 19.691], [10.049, 6.652, 23.295], [4.799, 5.5, 23.712], [5.033, 6.582, 19.428], [10.05, 2.655, 21.709], [6.682, 4.085, 18.023], [3.05, 6.647, 23.285], [3.049, 7.899, 21.701], [10.05, 1.398, 23.29], [6.55, -0.069, 21.899], [6.55, 1.396, 23.294], [3.096, 2.518, 19.384], [8.3, 3.886, 20.038], [8.3, 0.248, 23.716], [1.299, 9.313, 22.188], [3.049, 1.397, 23.294], [10.013, 7.828, 19.594], [0.883, 8.375, 16.31], [8.298, 7.944, 23.662], [3.031, 7.571, 19.598], [4.798, 7.942, 23.66], [8.301, 2.69, 23.664], [4.798, 4.059, 22.191], [6.55, 5.178, 21.9], [8.299, 4.065, 22.194], [4.413, 3.007, 17.52], [9.697, 3.152, 11.005], [0.927, 5.621, 16.201], [1.301, 7.942, 23.661], [4.8, 9.313, 22.188], [4.93, 1.302, 19.85], [0.61, 2.216, 16.666], [1.301, 5.501, 23.718], [10.056, 6.313, 18.151], [6.544, 2.652, 21.713], [3.202, 8.761, 17.93], [6.801, 5.42, 14.022], [0.004, 5.221, 14.741], [9.975, 9.584, 14.497], [0.381, 3.494, 14.932], [1.547, 0.62, 16.237], [8.649, 4.765, 15.93], [8.746, 10.638, 10.227], [5.098, 5.371, 16.165], [6.768, 4.831, 15.625], [7.389, 9.234, 11.181], [8.158, 6.636, 13.27], [9.947, 3.659, 18.054], [2.359, 7.228, 16.465], [8.622, 9.236, 13.181], [6.35, 0.848, 9.758], [6.294, 8.792, 17.83], [7.07, 8.347, 12.861]]}, "run_times": ["melt and quench of 2 cells with the learned potential PET-MAD, 64 runs (161 atoms): 2,930 to 5,419 s each on 4 vCPUs (AMD EPYC, Intel Xeon).", "r²SCAN relaxation, 127 runs (161 atoms): 95 to 744 s each on 16 vCPUs (AMD EPYC, Intel Xeon).", "HSE06 single point, 4 runs (161 atoms): 447 to 603 s each on 16 vCPUs (AMD EPYC, Intel Xeon)."]}